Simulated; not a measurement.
{"material": "amorphous Ge₀.₇Sm₀.₃O₁.₈₅ on GaN", "family": "amorphous insulators on GaN and silicon carbide", "design": {"channel": "GaN", "host": "Ge", "guest": "Sm", "share": 0.3, "nitrogen": 0}, "what": "one cell of amorphous Ge₀.₇Sm₀.₃O₁.₈₅", "formula": "Sm12Ge28O74", "method": "Quenched from the melt with the learned potential PET-MAD, which also gave the vibrations, and relaxed with its cell in r²SCAN (our DFT code). The gap with vibrations is from one snapshot, so its difference from the gap at rest is noisy. A gap is at Γ. It passes over one filled level for every 20 anions, and up to as many empty ones that are spread over fewer than ten atoms. The optical permittivity is from r²SCAN in VASP.", "check_against_measurements": {"summary": "Barriers for holes were compared with 18 photoemission values from three groups, mostly of simple oxides on GaN. A change of insulator within one group's values was 0.63 eV off, against 1.03 eV for predicting no change, but among the metal oxides alone it was hardly better than predicting no change. Barriers for electrons failed the same check (1.6 eV off, no better than no change), and oxynitrides, the interface's own dipole and the other properties are unchecked.", "properties": {"barrier for holes": {"bar": "missed, with an error in a change of 0.63 eV, where 0.5 was allowed and predicting no change gives 1.03", "least_change_taken_as_resolved": "0.65 eV"}}, "failed": {"barrier for electrons": "an error in a change of 1.63 eV, against a bar of 0.50 and 1.60 for predicting no change"}}, "known_limit": "Against 12 measured cases on GaN and SiC, ten of this method's conduction edges were within about 0.8 eV, as often high as low. MgO's was about 3 eV too low, and that of an oxide of Al and Ti 1.5 eV too high. So a change in the barrier for electrons between insulators was no better than predicting none. Where our DFT code holds a lanthanide's 4f shell in the core, it uses pslibrary's PAW files with an added f projector. That projector was set by agreement with VASP, so a repeat in VASP isn't wholly independent.", "caveats": ["The learned potential treated Sm as Y. DFT has Sm with its 4f shell in the core, so the edges leave out any 4f levels.", "By our own rule, a cell is partly crystallised if its cations' strongest Bragg peak is over half a perfect crystal's. Glassy ones have 0.15 to 0.4 of it, and some lie between.", "The hybrid's gaps of these glasses can miss those of real films by about 2 eV either way. Silica's is 9.9 eV against a measured 8.9 (Afanas'ev and Stesmans, 2000), and MgO's barriers on GaN are 2.3 eV for holes and 0.1 for electrons, against a measured 1.2 and 2.8 (Supardan and colleagues, 2019)."], "quench_ps": 14.4, "partly_crystallised": false, "density_g_cm3": 4.97, "optical_permittivity_zz": 3.069, "gap_ev": {"r2scan": 3.51, "hse06": 4.645, "dielectric_dependent_pbe0": 6.157, "dielectric_dependent_pbe0_with_vibrations": 5.776}, "cations": {"Ge": {"anions_around": 4.214, "median_bond_angstrom": 1.765}, "Sm": {"anions_around": 6.75, "median_bond_angstrom": 2.417}}, "largest_force_left_ev_angstrom": 0.035, "structure_from_learned_potential": {"lattice_angstrom": [[11.762, 0.0, 0.0], [0.0, 11.762, 0.0], [0.0, 0.0, 11.762]], "sites_fractional": [["O", 0.2593, 0.1943, 0.5836], ["Ge", 0.87, 0.165, 0.1248], ["O", 0.2622, 0.0744, 0.9728], ["O", 0.8172, 0.4353, 0.8637], ["Ge", 0.6332, 0.346, 0.114], ["O", 0.5275, 0.2914, 0.6942], ["Sm", 0.7254, 0.9994, 0.433], ["O", 0.2215, 0.4129, 0.7666], ["Ge", 0.1592, 0.5893, 0.4616], ["O", 0.2135, 0.3028, 0.9825], ["O", 0.6249, 0.6683, 0.2738], ["Ge", 0.2172, 0.3103, 0.2475], ["O", 0.9579, 0.2603, 0.046], ["Sm", 0.4864, 0.844, 0.6274], ["O", 0.3135, 0.8506, 0.5873], ["O", 0.2933, 0.9187, 0.1381], ["Ge", 0.3163, 0.551, 0.269], ["Ge", 0.2468, 0.1441, 0.7279], ["O", 0.2999, 0.5689, 0.415], ["Sm", 0.8794, 0.4306, 0.0565], ["O", 0.6719, 0.7395, 0.685], ["O", 0.5608, 0.3199, 0.9894], ["O", 0.0681, 0.4729, 0.4874], ["O", 0.2342, 0.5586, 0.9664], ["O", 0.548, 0.6864, 0.481], ["Sm", 0.7674, 0.7463, 0.8782], ["O", 0.8829, 0.7198, 0.7212], ["O", 0.9653, 0.5249, 0.1787], ["Sm", 0.6334, 0.3918, 0.8256], ["O", 0.118, 0.0006, 0.5715], ["O", 0.908, 0.6318, 0.9378], ["Sm", 0.3861, 0.2057, 0.0074], ["O", 0.4856, 0.6402, 0.057], ["O", 0.1919, 0.8571, 0.3453], ["O", 0.7022, 0.9501, 0.8562], ["O", 0.0929, 0.8175, 0.7232], ["O", 0.656, 0.1408, 0.5284], ["Ge", 0.5812, 0.6263, 0.7269], ["Sm", 0.922, 0.5456, 0.3656], ["O", 0.9225, 0.3093, 0.6949], ["O", 0.9582, 0.7224, 0.5245], ["Ge", 0.0337, 0.6954, 0.6562], ["Ge", 0.8634, 0.1814, 0.7285], ["O", 0.6276, 0.4466, 0.4072], ["Ge", 0.9645, 0.2499, 0.3434], ["Ge", 0.3768, 0.3669, 0.7373], ["Sm", 0.0832, 0.3538, 0.6308], ["O", 0.7703, 0.2953, 0.1229], ["O", 0.8867, 0.3691, 0.3634], ["O", 0.5057, 0.8438, 0.8304], ["O", 0.0802, 0.2535, 0.2461], ["Ge", 0.608, 0.6286, 0.1302], ["O", 0.7751, 0.6061, 0.5062], ["O", 0.6791, 0.4931, 0.1145], ["Ge", 0.2426, 0.9272, 0.9971], ["Ge", 0.9846, 0.9062, 0.0738], ["O", 0.508, 0.0739, 0.9556], ["O", 0.5525, 0.9063, 0.4605], ["O", 0.0361, 0.4482, 0.9286], ["Ge", 0.6018, 0.1659, 0.6595], ["Ge", 0.5489, 0.9812, 0.8546], ["O", 0.6719, 0.8768, 0.2858], ["Ge", 0.8087, 0.736, 0.5867], ["Ge", 0.1965, 0.9013, 0.6541], ["O", 0.9042, 0.1081, 0.8569], ["O", 0.0857, 0.6442, 0.3425], ["O", 0.8564, 0.7102, 0.3034], ["O", 0.8789, 0.8864, 0.9613], ["O", 0.1124, 0.1933, 0.7639], ["O", 0.718, 0.7289, 0.0812], ["O", 0.4487, 0.4571, 0.8277], ["O", 0.4316, 0.7909, 0.288], ["Ge", 0.992, 0.0586, 0.5255], ["Ge", 0.9353, 0.5242, 0.8385], ["O", 0.0148, 0.5449, 0.7139], ["O", 0.2622, 0.9999, 0.7513], ["O", 0.4431, 0.6709, 0.7158], ["O", 0.7161, 0.2047, 0.7582], ["O", 0.2734, 0.6735, 0.1925], ["Ge", 0.6316, 0.5635, 0.4961], ["O", 0.0945, 0.9401, 0.9688], ["Ge", 0.5179, 0.3737, 0.3388], ["Ge", 0.1871, 0.4293, 0.9124], ["O", 0.2126, 0.4596, 0.2061], ["Ge", 0.2929, 0.8208, 0.249], ["O", 0.2355, 0.3293, 0.3965], ["Ge", 0.5595, 0.792, 0.3604], ["O", 0.8755, 0.8969, 0.1889], ["O", 0.3258, 0.2413, 0.1828], ["O", 0.9838, 0.0587, 0.095], ["O", 0.9317, 0.9817, 0.4173], ["Ge", 0.8093, 0.0177, 0.9331], ["O", 0.2858, 0.8072, 0.9291], ["O", 0.7707, 0.8634, 0.5329], ["Sm", 0.1047, 0.6165, 0.1107], ["O", 0.7602, 0.0876, 0.0523], ["O", 0.3477, 0.4057, 0.5944], ["O", 0.0586, 0.7929, 0.1401], ["O", 0.3511, 0.2268, 0.8005], ["Sm", 0.0112, 0.8252, 0.3384], ["O", 0.8802, 0.075, 0.6254], ["O", 0.6395, 0.5934, 0.8594], ["Ge", 0.3334, 0.2929, 0.4987], ["O", 0.8692, 0.1533, 0.2758], ["O", 0.4472, 0.481, 0.2592], ["Ge", 0.7724, 0.7898, 0.2131], ["O", 0.6105, 0.509, 0.6371], ["O", 0.537, 0.0368, 0.7092], ["O", 0.1677, 0.658, 0.5914], ["Sm", 0.0851, 0.1503, 0.9557], ["O", 0.4622, 0.2713, 0.431], ["O", 0.0189, 0.2019, 0.4788], ["Sm", 0.3891, 0.6655, 0.9031], ["O", 0.5694, 0.2864, 0.2325]]}, "structure_after_r2scan": {"lattice_angstrom": [[11.995, 0.112, 0.117], [0.112, 11.674, 0.15], [0.117, 0.15, 11.985]], "sites_fractional": [["O", 0.333, 0.1349, 0.5846], ["Ge", 0.8741, 0.167, 0.1207], ["O", 0.2606, 0.0738, 0.9712], ["O", 0.814, 0.4322, 0.856], ["Ge", 0.6349, 0.3468, 0.1209], ["O", 0.5206, 0.2882, 0.6976], ["Sm", 0.7256, 0.0126, 0.4187], ["O", 0.2234, 0.4254, 0.7761], ["Ge", 0.1551, 0.5884, 0.4561], ["O", 0.2106, 0.3073, 0.9835], ["O", 0.616, 0.6685, 0.28], ["Ge", 0.2192, 0.2988, 0.2627], ["O", 0.9591, 0.2656, 0.0451], ["Sm", 0.4806, 0.8638, 0.6127], ["O", 0.3056, 0.8504, 0.58], ["O", 0.2793, 0.9144, 0.1344], ["Ge", 0.3222, 0.5452, 0.2811], ["Ge", 0.263, 0.1306, 0.7191], ["O", 0.2972, 0.5618, 0.4232], ["Sm", 0.8752, 0.4416, 0.0568], ["O", 0.6684, 0.7452, 0.6775], ["O", 0.5606, 0.3251, 0.0015], ["O", 0.0705, 0.468, 0.4768], ["O", 0.2309, 0.5601, 0.9776], ["O", 0.5427, 0.6976, 0.4763], ["Sm", 0.7507, 0.7559, 0.8735], ["O", 0.8755, 0.7292, 0.7118], ["O", 0.9672, 0.5226, 0.183], ["Sm", 0.6285, 0.3895, 0.8272], ["O", 0.1164, 0.0024, 0.5694], ["O", 0.8907, 0.6276, 0.9304], ["Sm", 0.3846, 0.2045, 0.0137], ["O", 0.4919, 0.6351, 0.0668], ["O", 0.1954, 0.8517, 0.3453], ["O", 0.7132, 0.968, 0.8503], ["O", 0.0861, 0.8142, 0.716], ["O", 0.644, 0.1313, 0.5378], ["Ge", 0.5762, 0.6354, 0.7202], ["Sm", 0.9164, 0.5422, 0.3693], ["O", 0.9263, 0.3083, 0.6932], ["O", 0.9501, 0.722, 0.518], ["Ge", 0.0225, 0.6989, 0.6487], ["Ge", 0.8597, 0.1841, 0.7228], ["O", 0.633, 0.4539, 0.41], ["Ge", 0.9633, 0.2468, 0.3409], ["Ge", 0.3676, 0.3595, 0.7427], ["Sm", 0.0907, 0.3694, 0.6389], ["O", 0.7698, 0.2942, 0.1228], ["O", 0.8775, 0.3615, 0.3619], ["O", 0.5512, 0.8263, 0.8738], ["O", 0.0809, 0.2592, 0.2495], ["Ge", 0.6101, 0.6317, 0.1397], ["O", 0.7676, 0.6108, 0.5068], ["O", 0.68, 0.4942, 0.1255], ["Ge", 0.2413, 0.9258, 0.9934], ["Ge", 0.9864, 0.9077, 0.0663], ["O", 0.5116, 0.0693, 0.9612], ["O", 0.548, 0.9175, 0.445], ["O", 0.0329, 0.4482, 0.9162], ["Ge", 0.5959, 0.1611, 0.6677], ["Ge", 0.5609, 0.9737, 0.8684], ["O", 0.6723, 0.8799, 0.2777], ["Ge", 0.8019, 0.741, 0.5811], ["Ge", 0.1908, 0.8981, 0.6509], ["O", 0.9062, 0.1157, 0.851], ["O", 0.0868, 0.6432, 0.3364], ["O", 0.8543, 0.7129, 0.2971], ["O", 0.882, 0.8888, 0.9587], ["O", 0.1322, 0.1951, 0.737], ["O", 0.7181, 0.7301, 0.087], ["O", 0.44, 0.4519, 0.8242], ["O", 0.4379, 0.8183, 0.2739], ["Ge", 0.99, 0.0601, 0.5273], ["Ge", 0.9267, 0.5238, 0.8333], ["O", 0.0051, 0.5499, 0.7095], ["O", 0.2536, 0.9858, 0.7542], ["O", 0.444, 0.6934, 0.7192], ["O", 0.7138, 0.2059, 0.7515], ["O", 0.2873, 0.6705, 0.2041], ["Ge", 0.6267, 0.5735, 0.4935], ["O", 0.097, 0.9352, 0.9621], ["Ge", 0.5282, 0.3787, 0.3475], ["Ge", 0.1827, 0.4378, 0.917], ["O", 0.2213, 0.4522, 0.2286], ["Ge", 0.2968, 0.8226, 0.2488], ["O", 0.2373, 0.287, 0.4098], ["Ge", 0.5581, 0.8007, 0.3516], ["O", 0.8749, 0.9038, 0.1806], ["O", 0.3234, 0.2328, 0.1896], ["O", 0.9869, 0.0602, 0.0852], ["O", 0.9312, 0.9859, 0.4221], ["Ge", 0.8168, 0.0241, 0.931], ["O", 0.3018, 0.8148, 0.9246], ["O", 0.7614, 0.866, 0.5189], ["Sm", 0.1139, 0.6154, 0.1301], ["O", 0.7678, 0.0924, 0.0484], ["O", 0.3111, 0.3661, 0.6045], ["O", 0.0577, 0.7973, 0.1404], ["O", 0.346, 0.2183, 0.8047], ["Sm", 0.0108, 0.832, 0.3355], ["O", 0.8794, 0.0751, 0.6263], ["O", 0.6256, 0.5917, 0.851], ["Ge", 0.3422, 0.2618, 0.5039], ["O", 0.8758, 0.15, 0.2695], ["O", 0.4532, 0.4817, 0.2676], ["Ge", 0.776, 0.7973, 0.2073], ["O", 0.5953, 0.5179, 0.6308], ["O", 0.5349, 0.0297, 0.7252], ["O", 0.1539, 0.6563, 0.5825], ["Sm", 0.0868, 0.1583, 0.9417], ["O", 0.4724, 0.2832, 0.4446], ["O", 0.0154, 0.2001, 0.4737], ["Sm", 0.4006, 0.6607, 0.9106], ["O", 0.5773, 0.289, 0.2439]]}, "run_times": ["r²SCAN and HSE06 on the channel's crystal in our DFT code (4 atoms): 11 s on 16 vCPUs (Intel Xeon).", "melt, quench and vibrations of the glass with PET-MAD, 6 runs (114 atoms): 2,715 to 2,934 s each on 4 vCPUs (AMD EPYC).", "r²SCAN relaxation of the glass in our DFT code, 6 runs (114 atoms): 329 to 1,053 s each on 16 vCPUs (Intel Xeon).", "levels of the glass in our DFT code, once with HSE06 and twice with dielectric-dependent PBE0, 6 runs (114 atoms): 584 to 788 s each on 16 vCPUs (Intel Xeon).", "melt and quench of the insulator on the channel with PET-MAD, 10 runs (291 atoms): 1,338 to 1,993 s each on 16 vCPUs (AMD EPYC).", "r²SCAN relaxation of the stack in our DFT code, 10 runs (381 atoms): 588 to 1,429 s each on 16 vCPUs (Intel Xeon)."]}